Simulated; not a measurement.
{"formula": "BiCrO4", "space_group": "P2_1/c", "property": "effective masses", "method": {"name": "r²SCAN+U+rVV10 without spin–orbit coupling or phonons, as the bare bands' conductivity masses, averaged over each edge's carriers at 300 K", "program": "The DFT code and BoltzTraP2 26.3.1"}, "notes": ["The layers lie in the bc plane.", "By the lengths of its bonds it only just counts as layered, so the mass within its layers needn't be that of separate sheets.", "A carrier's mass is the harmonic mean over directions.", "The distance to the next band is the least at one k-point, among the states within 0.1 eV of the edge.", "A density-of-states mass is that of one band with both spins which would hold as many carriers.", "The moments are held in their order, which a real crystal may have lost at 300 K. Another order, even of nearly the same energy, can halve or double a heavy mass.", "These masses can depend strongly on the U, and with the same U two codes differed by a quarter in one of our tests. Real carriers in such a crystal may hop as small polarons, which are left out.", "Coordinates of k are in the reciprocal axes of the conventional cell.", "The remaining notes are on the crystal's structure and ground state.", "r²SCAN+U+rVV10 can choose the wrong magnetic order, or give one to a crystal that really has none."], "caution": "Some of these results are doubtful; see the notes after them.", "values": {"electron_mass_mₑ": 6.5, "electron_masses_by_direction_mₑ": {"at 2° from a": 4.3, "along b": 6.6, "at 2° from the normal to the ab plane": 13}, "electron_mass_within_layers_mₑ": 7.2, "electron_density_of_states_mass_mₑ": 4.9, "effective_density_of_conduction_states_at_300_K_per_cm3": 2.8e+20, "conduction_bottom_at": "near k = (0, 0.21, 0)", "distance_to_the_next_conduction_band_of_its_spin_eV": 0.0, "distance_to_the_conduction_bottom_of_the_other_spin_eV": 0.84, "hole_mass_mₑ": 2.0, "hole_masses_by_direction_mₑ": {"at 17° from the normal to the ab plane": 0.95, "along b": 3.3, "at 17° from a": 9.1}, "hole_mass_within_layers_mₑ": 2.7, "hole_density_of_states_mass_mₑ": 3.7, "effective_density_of_valence_states_at_300_K_per_cm3": 1.8e+20, "valence_top_at": "near k = (0, 0.21, 0)", "distance_to_the_next_valence_band_of_its_spin_eV": 0.0, "distance_to_the_valence_top_of_the_other_spin_eV": 1.56}, "structure": {"cell": {"a": 6.866, "b": 7.192, "c": 8.223, "beta": 127.21}, "sites": [["Bi", "4e", 0.2268, 0.152, 0.4314], ["Cr", "4e", 0.3065, 0.6645, 0.6048], ["O", "4e", 0.134, 0.648, 0.0187], ["O", "4e", 0.1931, 0.0132, 0.9436], ["O", "4e", 0.3701, 0.6068, 0.8398], ["O", "4e", 0.3854, 0.213, 0.7738]], "relaxed_in": "r²SCAN+U+rVV10 (U = 1 eV on Cr)", "starting_structure": "a calculated one from the Alexandria database"}, "ground_state": {"method": "r²SCAN+U+rVV10", "program": "dft", "energy_above_hull_meV_per_atom": 59, "magnetic_order": "ferromagnetic"}, "notes_on_the_results": {"notes": ["The gap of these bands, 0.75 eV, is well under HSE06's, 2.10, but HSE06 can overstate the gaps of such compounds, so either may be the nearer.", "The remaining notes are on the crystal's structure and ground state.", "Another structure of this formula, one built by analogy with a form of BiVO₄, in space group I4_1/a, lies 8 meV per atom below the crystal.", "In our tests on oxides of tetravalent or pentavalent Cr, so narrow a gap in r²SCAN with a U was typically a quarter of HSE06's. So it may be several times too narrow, though the only one that we could set against measurement was too wide."], "on_the_method": {"known_error": "We have no test on magnets or on bands as narrow as its electrons', whose masses depend strongly on the functional and the U, and whose real carriers often hop as small polarons."}}, "run_times": {"this_property": ["r²SCAN+U+rVV10 single point with band energies, 7 runs (24 atoms, 128 k-points, spin-polarised): from 28 s (bands at 253 k-points) to 2.9 min (bands at 320 k-points) on 16 vCPUs, summing to 8.9 min.", "BoltzTraP2, band interpolation and Boltzmann transport (24 atoms, 8 bands, 701 irreducible k-points): 18 s on 4 vCPUs (AMD EPYC).", "Together these used 2.4 vCPU-hours."]}}